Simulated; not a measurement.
{"formula": "BaGaF5", "space_group": "C2/c", "property": "lattice thermal conductivity", "of": {"temperature_K": 300}, "method": {"name": "harmonic phonons by finite displacements in r²SCAN", "program": "Our DFT code for the forces and phonopy 4.13 for the interpolation, with our own scripts for the force constants and sums", "known_error": "In our tests of r²SCAN, 11 of 136 crystals with a measured structure had an imaginary mode, and in 7 crystals whose lowest mode was at 20i to 73i cm⁻¹, VASP's lay within 9 cm⁻¹ of it."}, "notes": ["Wavevectors q are in the reciprocal axes of the conventional cell.", "The remaining notes are on the crystal's structure and ground state.", "The gap of a halide in r²SCAN is typically 25 to 35% too narrow, by our tests."], "caution": "The crystal's structure or ground state is in some doubt; see the notes after the results.", "structure": {"cell": {"a": 9.382, "b": 6.707, "c": 8.035, "beta": 114}, "sites": [["Ba", "4e", 0, 0.4619, 0.25], ["Ga", "4a", 0, 0, 0], ["F", "4e", 0, 0.0459, 0.25], ["F", "8f", 0.0644, 0.2678, 0.0043], ["F", "8f", 0.2019, 0.087, 0.605]], "relaxed_in": "r²SCAN", "starting_structure": "a calculated one from the Alexandria database"}, "values": {"conductivity_W_per_m_K": null}, "ground_state": {"method": "r²SCAN", "program": "our DFT code", "energy_above_hull_meV_per_atom": 82, "magnetic_order": "none"}, "notes_on_the_results": {"notes": ["No conductivity was calculated, since the Boltzmann equation needs every phonon to be real.", "There are imaginary modes at 3 of the 6 wavevectors that were calculated. The lowest calculated mode is 30i cm⁻¹ at q = (1/2, 1/2, 1/2). It has 58% of its kinetic energy on F and 34% on Ba. F moves furthest. So the crystal would distort at 0 K, unless zero-point motion prevents it. Heat can make such a structure stable, which harmonic phonons can't show.", "The remaining notes are on the crystal's structure and ground state.", "Started from a learned potential's guess instead, DFT relaxes the crystal into another form, with space group C2/c and 14.34 Å³ per atom, which is 4 meV per atom lower.", "The crystal lies 82 meV per atom above another structure of this formula, a measured one (COD 1529817) in space group P2_12_12_1."]}, "run_times": {"this_property": ["Our DFT code, r²SCAN single point, 27 runs (14 atoms, 4×4×4 k-mesh): 17 to 30 s each on 4 vCPUs (Intel Xeon), summing to 11 min.", "Our DFT code, r²SCAN single point, 81 runs (28 atoms, 32 k-points): 15 to 30 s each on 16 vCPUs (Intel Xeon), summing to 28 min.", "Our DFT code, r²SCAN DFPT permittivity and Born charges with their ground state (14 atoms, 48 k-points, further k-points of its own for the field's response): 14 s on 16 vCPUs (Intel Xeon).", "phonopy, phonon spectrum and thermal properties from given force constants (14 atoms): 5 s on 4 vCPUs (AMD EPYC).", "phonopy, phonon density of states from given force constants (14 atoms): 6 s on 4 vCPUs (Intel Xeon).", "Together these used 8.4 vCPU-hours."]}}